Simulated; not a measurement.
{"material": "amorphous SiO₂/largely crystalline HfO₂ with an oxide layer of 75% Li and 25% Na", "family": "dipole layers between amorphous silica and largely crystalline hafnia", "design": {"dopant": "Li", "codopant": "Na", "share": 25}, "added_cations_1e14_per_cm2": {"Li": 5.44, "Na": 1.81}, "method": "Learned potentials made this structure. NEP89 quenched the two films, and PET-MAD relaxed them, and then, with every mass set to 25 u, melted the middle of the stack at 5000 K, held it at 3200 K for 4.5 ps, cooled it to 1400 K in 9 ps and then to 100 K, and relaxed it. r²SCAN at 500 eV (PAW, Γ point, dipole correction) then relaxed it for up to 12 steps, towards 0.12 eV/Å. Atoms tagged 0 stayed where the potentials put them, and those tagged 2 moved as one body. The undoped stacks' and crystalline oxides' values were calculated beforehand in the DFT code, with the same PAW files. A threshold shift is the vacuum step of a blank, which is the same stack with a layer of HfO₂, less this stack's.", "check_against_measurements": "This method missed its check: for six elements, differences between mean shifts were 0.32 V off, where 0.25 was allowed and predicting no change gives 0.44. That supports a large change's direction, and not its size. The other quantities are unchecked. No measured shift was compared for Li. No measured shift was compared for Na.", "limits": "There is no silicon channel, gate metal or fixed charge, and the layer was put at the interface by hand. The potentials have no explicit long-range electrostatics. PET-MAD's energies favour large dipoles more than r²SCAN's do, so it probably exaggerates differences between layers. The slab's free faces can set its gap. The melt's height is fixed by an assumed volume for each oxide, which the added thickness mostly repeats.", "note": "This is one small glass. Its step scatters from glass to glass by 0.6 to 1.2 V, depending on the layer, so only the mean of many is a prediction. A state's shares are as the DFT code divides it among the atoms, and another division would give other shares.", "zero_of_the_shifts": "The blank only adds HfO₂ to HfO₂, which should shift nothing, yet its vacuum step lies 0.26 ± 0.05 V from that of the stack with no layer, for an unknown cause. So the zero of these shifts is unsure by about that much, and those from the blank were mostly more negative than the measured ones.", "threshold_shift_of_all_cells_V": {"mean": -1.028, "standard_error": 0.078, "cells": 127, "mean_from_the_stack_with_no_layer": -0.762}, "r2SCAN": {"vacuum_step_hafnia_less_silica_eV": 0.228, "slab_gap_eV": 3.766, "highest_filled_state_shares": {"O": 0.94, "Si": 0.01, "Hf": 0.03, "Li": 0.02, "Na": 0.0}, "lowest_empty_state_shares": {"O": 0.63, "Si": 0.35, "Hf": 0.0, "Li": 0.02, "Na": 0.0}, "threshold_shift_V": -0.976, "largest_force_left_eV_per_angstrom": 0.1, "dopants": {"Li": {"effective_coordination_number": 3.16, "oxygen_bond_angstrom": 1.95, "share_of_its_oxygens_on_Si": 0.6, "share_of_its_oxygens_on_Hf": 0.6}, "Na": {"effective_coordination_number": 4.86, "oxygen_bond_angstrom": 2.495, "share_of_its_oxygens_on_Si": 0.27, "share_of_its_oxygens_on_Hf": 0.91}}, "Si_O_Si_bridges": 41, "oxygens_on_one_Si": 13, "O_O_bonds": 0}, "structure_from_the_learned_potentials": {"cell_angstrom": [10.5, 10.5, 27.0], "elements": "O Si Si O Si Si O O O O O O O O Si Si O Si O O Si O Si O O O O O O O O O Si Si Si Si O Si O O O O O O O O O Si Si Si O O Si O Si Si Si O O Si O Si O O O O O O O O Si O O O O Hf O Hf Hf O O Hf O O Hf O O O O O O O O O Hf O O O O Hf Hf O Hf Hf Hf O O Hf O Hf O O Hf Hf Hf O Hf O Hf Hf O Hf O O O O O O O O O O O O Hf O O Hf O O Hf Hf O O Li Li O Li O Na Li Li O O Li Na", "tags": "001111010100100111101010100001111000001110011111100001000101111000001001212112212111211222221112121212211222212222211212111111122121111222211212111111111111", "positions_angstrom": [[3.792, 8.636, 7.513], [7.759, 6.128, 5.78], [8.904, 0.955, 8.787], [5.265, 9.62, 12.077], [10.381, 8.798, 8.723], [1.679, 10.09, 11.027], [2.529, 9.743, 5.584], [3.955, 5.239, 9.699], [0.84, 8.974, 7.387], [9.703, 7.332, 8.857], [9.82, 1.981, 7.915], [0.315, 0.647, 5.895], [0.646, 9.204, 10.089], [5.934, 2.507, 5.489], [5.158, 8.145, 8.254], [6.182, 0.463, 11.824], [7.634, 3.561, 11.704], [3.151, 1.103, 8.973], [4.478, 3.491, 14.287], [5.305, 6.587, 7.872], [1.749, 2.584, 11.131], [7.894, 6.068, 7.391], [4.9, 5.571, 10.98], [7.062, 10.428, 5.443], [6.449, 3.128, 9.387], [6.581, 5.103, 5.331], [7.075, 1.338, 7.641], [5.059, 8.904, 5.206], [7.426, 7.683, 5.371], [5.355, 8.409, 9.797], [1.886, 9.516, 12.513], [6.25, 0.619, 10.164], [7.323, 4.178, 10.276], [0.003, 4.905, 5.918], [1.467, 10.311, 6.668], [2.9, 5.617, 5.713], [6.392, 8.9, 7.511], [5.436, 4.038, 5.797], [4.766, 4.396, 12.072], [7.138, 7.79, 11.827], [8.809, 1.596, 10.174], [0.161, 3.307, 5.765], [8.515, 2.015, 5.592], [6.409, 5.514, 10.387], [9.488, 6.475, 14.535], [1.021, 1.091, 11.223], [2.753, 2.436, 9.809], [9.122, 4.91, 14.522], [6.034, 1.647, 8.959], [7.073, 1.446, 6.023], [10.377, 5.223, 7.517], [4.625, 1.343, 8.221], [3.629, 8.592, 5.877], [8.69, 4.717, 9.458], [6.535, 8.962, 5.872], [9.963, 1.967, 6.295], [4.356, 5.309, 8.136], [2.634, 2.837, 12.486], [9.2, 5.596, 5.197], [3.488, 4.094, 13.164], [2.996, 10.369, 10.048], [5.666, 8.209, 11.39], [9.162, 9.914, 8.474], [1.372, 5.433, 5.245], [4.016, 4.548, 5.126], [2.956, 5.472, 7.338], [5.168, 4.098, 7.412], [2.117, 0.875, 7.742], [10.165, 3.9, 13.746], [3.246, 7.139, 5.305], [9.157, 5.873, 8.37], [7.636, 0.236, 12.482], [4.26, 7.571, 21.875], [1.794, 3.537, 15.905], [0.763, 10.385, 21.83], [8.283, 0.04, 14.397], [9.288, 1.678, 16.592], [0.762, 3.765, 20.34], [4.263, 9.017, 20.353], [9.895, 6.16, 11.798], [6.014, 5.18, 19.858], [2.456, 7.884, 17.27], [7.844, 9.282, 18.228], [6.228, 4.185, 16.321], [4.261, 3.764, 20.342], [7.615, 4.868, 13.924], [2.603, 5.386, 13.326], [6.014, 10.43, 19.868], [0.761, 5.131, 21.815], [7.76, 10.385, 21.829], [7.764, 5.132, 21.815], [2.512, 5.179, 19.859], [7.975, 3.839, 18.259], [6.104, 7.299, 17.192], [0.834, 9.782, 14.339], [7.759, 2.327, 21.871], [4.16, 3.874, 18.222], [7.759, 7.572, 21.873], [4.625, 6.981, 11.734], [6.011, 6.427, 21.445], [7.335, 2.534, 16.712], [4.26, 2.325, 21.873], [0.762, 9.019, 20.355], [8.848, 7.318, 12.815], [6.369, 3.324, 13.467], [2.512, 2.65, 20.057], [9.512, 7.904, 20.063], [7.762, 9.018, 20.354], [9.51, 10.431, 19.873], [5.557, 5.47, 17.62], [6.011, 7.904, 20.062], [2.511, 10.431, 19.87], [9.511, 6.426, 21.445], [9.51, 1.184, 21.454], [2.511, 6.427, 21.445], [9.26, 4.187, 15.991], [9.657, 5.09, 17.769], [0.762, 2.327, 21.869], [9.508, 8.582, 17.416], [6.011, 1.18, 21.452], [6.872, 9.544, 15.41], [0.209, 2.427, 15.266], [1.076, 6.203, 17.422], [2.039, 8.389, 15.388], [8.852, 6.791, 17.358], [6.169, 1.044, 17.217], [5.474, 1.717, 12.496], [9.511, 2.652, 20.059], [4.266, 10.383, 21.827], [4.074, 9.074, 17.911], [4.263, 5.131, 21.815], [7.328, 2.011, 14.664], [0.846, 8.864, 18.172], [0.659, 3.732, 18.285], [6.096, 9.338, 17.225], [9.512, 5.179, 19.857], [6.01, 2.652, 20.058], [7.76, 3.766, 20.34], [2.512, 7.905, 20.063], [3.658, 6.19, 17.083], [2.36, 4.567, 17.464], [2.512, 1.182, 21.452], [10.001, 1.061, 13.861], [0.762, 7.571, 21.874], [9.4, 1.086, 11.913], [10.148, 3.354, 9.426], [9.743, 9.508, 15.703], [9.712, 1.415, 18.464], [9.605, 9.097, 13.237], [3.999, 1.256, 18.177], [0.894, 5.189, 12.508], [9.534, 4.204, 11.884], [0.641, 3.684, 10.929], [1.623, 0.881, 15.168], [2.716, 7.095, 13.963], [3.658, 1.263, 14.042]]}, "structure_after_r2SCAN": {"cell_angstrom": [10.5, 10.5, 27.0], "elements": "O Si Si O Si Si O O O O O O O O Si Si O Si O O Si O Si O O O O O O O O O Si Si Si Si O Si O O O O O O O O O Si Si Si O O Si O Si Si Si O O Si O Si O O O O O O O O Si O O O O Hf O Hf Hf O O Hf O O Hf O O O O O O O O O Hf O O O O Hf Hf O Hf Hf Hf O O Hf O Hf O O Hf Hf Hf O Hf O Hf Hf O Hf O O O O O O O O O O O O Hf O O Hf O O Hf Hf O O Li Li O Li O Na Li Li O O Li Na", "tags": "001111010100100111101010100001111000001110011111100001000101111000001001212112212111211222221112121212211222212222211212111111122121111222211212111111111111", "positions_angstrom": [[3.792, 8.636, 7.513], [7.759, 6.128, 5.78], [8.864, 0.965, 8.76], [5.274, 9.678, 12.066], [10.347, 8.813, 8.692], [1.679, 10.092, 10.937], [2.529, 9.743, 5.584], [3.956, 5.26, 9.699], [0.84, 8.974, 7.387], [9.676, 7.352, 8.807], [9.82, 1.981, 7.915], [0.315, 0.647, 5.895], [0.626, 9.217, 10.036], [5.934, 2.507, 5.489], [5.158, 8.145, 8.254], [6.216, 0.513, 11.821], [7.634, 3.602, 11.702], [3.167, 1.097, 8.951], [4.451, 3.512, 14.236], [5.305, 6.587, 7.872], [1.774, 2.585, 11.042], [7.894, 6.068, 7.391], [4.912, 5.601, 10.977], [7.062, 10.428, 5.443], [6.433, 3.165, 9.37], [6.581, 5.103, 5.331], [7.075, 1.338, 7.641], [5.059, 8.904, 5.206], [7.426, 7.683, 5.371], [5.346, 8.434, 9.792], [1.909, 9.466, 12.385], [6.212, 0.667, 10.163], [7.307, 4.207, 10.278], [0.003, 4.905, 5.918], [1.467, 10.311, 6.668], [2.9, 5.617, 5.713], [6.392, 8.9, 7.511], [5.436, 4.038, 5.797], [4.826, 4.398, 12.04], [7.119, 7.792, 11.835], [8.776, 1.66, 10.122], [0.161, 3.307, 5.765], [8.515, 2.015, 5.592], [6.412, 5.557, 10.355], [10.044, 6.327, 14.281], [1.034, 1.099, 11.11], [2.812, 2.445, 9.76], [9.427, 4.849, 14.296], [6.018, 1.686, 8.962], [7.073, 1.446, 6.023], [10.377, 5.223, 7.517], [4.625, 1.343, 8.221], [3.629, 8.592, 5.877], [8.67, 4.69, 9.418], [6.535, 8.962, 5.872], [9.963, 1.967, 6.295], [4.356, 5.309, 8.136], [2.676, 2.784, 12.39], [9.2, 5.596, 5.197], [3.499, 4.064, 13.064], [3.017, 10.349, 9.996], [5.665, 8.25, 11.395], [9.132, 9.93, 8.438], [1.372, 5.433, 5.245], [4.016, 4.548, 5.126], [2.956, 5.472, 7.338], [5.168, 4.098, 7.412], [2.117, 0.875, 7.742], [10.264, 3.707, 13.478], [3.246, 7.139, 5.305], [9.157, 5.873, 8.37], [7.714, 0.192, 12.299], [4.429, 7.509, 21.544], [1.933, 3.483, 15.562], [0.932, 10.323, 21.499], [8.38, -0.137, 14.166], [9.481, 1.613, 16.434], [0.931, 3.703, 20.009], [4.432, 8.955, 20.022], [9.802, 6.131, 11.536], [6.183, 5.118, 19.528], [2.646, 7.748, 17.041], [7.973, 9.143, 17.923], [6.463, 4.01, 15.733], [4.43, 3.702, 20.012], [7.908, 5.129, 13.71], [2.594, 5.353, 13.076], [6.183, 10.368, 19.538], [0.93, 5.069, 21.484], [7.929, 10.322, 21.499], [7.933, 5.07, 21.484], [2.681, 5.117, 19.528], [7.95, 3.923, 17.899], [6.298, 7.093, 16.878], [0.912, 9.668, 14.205], [7.928, 2.265, 21.54], [4.391, 3.753, 17.859], [7.928, 7.51, 21.543], [4.616, 7.014, 11.717], [6.18, 6.365, 21.114], [7.568, 2.373, 16.465], [4.429, 2.263, 21.542], [0.931, 8.957, 20.025], [8.808, 7.097, 12.772], [6.455, 3.437, 13.592], [2.682, 2.588, 19.727], [9.681, 7.842, 19.733], [7.931, 8.956, 20.023], [9.68, 10.369, 19.543], [5.848, 5.247, 17.241], [6.18, 7.842, 19.732], [2.68, 10.369, 19.54], [9.68, 6.364, 21.114], [9.679, 1.121, 21.124], [2.68, 6.364, 21.114], [9.45, 4.075, 15.737], [9.868, 5.039, 17.462], [0.931, 2.265, 21.539], [9.689, 8.479, 17.225], [6.18, 1.118, 21.121], [6.922, 9.349, 15.072], [0.347, 2.315, 15.026], [1.26, 6.093, 17.182], [2.17, 8.291, 15.197], [9.052, 6.704, 16.97], [6.385, 0.879, 16.886], [5.603, 1.77, 12.581], [9.68, 2.59, 19.729], [4.435, 10.321, 21.496], [4.273, 8.956, 17.624], [4.432, 5.068, 21.485], [7.566, 1.972, 14.45], [1.051, 8.778, 17.892], [0.842, 3.63, 17.96], [6.252, 9.14, 16.912], [9.682, 5.117, 19.527], [6.179, 2.589, 19.728], [7.93, 3.704, 20.01], [2.681, 7.843, 19.732], [3.866, 6.065, 16.782], [2.563, 4.46, 17.134], [2.681, 1.12, 21.122], [10.121, 0.903, 13.68], [0.931, 7.509, 21.543], [9.425, 1.139, 11.827], [10.057, 3.275, 9.423], [9.834, 9.46, 15.565], [10.05, 1.33, 18.195], [9.581, 8.915, 13.158], [4.264, 1.13, 17.889], [0.96, 5.294, 12.095], [9.55, 4.164, 11.745], [0.69, 3.698, 10.789], [1.73, 0.762, 15.022], [2.682, 7.006, 13.812], [3.74, 1.268, 13.977]]}, "run_times": ["melt and quench of 2 cells with the learned potential PET-MAD, 64 runs (156 atoms): 2,222 to 4,991 s each on 4 vCPUs (AMD EPYC, Intel Xeon).", "r²SCAN relaxation, 127 runs (156 atoms): 95 to 758 s each on 16 vCPUs (AMD EPYC, Intel Xeon).", "HSE06 single point, 4 runs (156 atoms): 324 to 595 s each on 16 vCPUs (AMD EPYC, Intel Xeon)."]}